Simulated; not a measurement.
{"formula": "InSb", "space_group": "F-43m", "property": "sound speeds, the Debye temperature, and rough estimates of the thermal conductivity", "method": {"name": "Christoffel's equation for sound, starting from the crystal as relaxed in r²SCAN+rVV10", "program": "dft", "run_in": "r²SCAN+rVV10", "by_quantity": ["Debye temperature, longitudinal speed of sound, transverse speed of sound: r²SCAN+rVV10, from the elastic constants"], "in_general": "The elastic constants, from strained cells in the ground state's own method, give the speeds and the Debye temperature. Cahill's model gives the conductivity of a glass, and Slack's formula a rough one for the crystal, with no scattering calculated and the anharmonicity guessed from Poisson's ratio. In our test on 51 measured crystals, with r²SCAN's elastic constants, Slack's was typically off by a factor of 2.6, either way. The ground state's own program gives the stresses. Our own scripts fit the elastic constants to them, and apply the published formulas."}, "values": {"longitudinal_sound_speed_of_a_polycrystal_in_km/s": 3.65, "shear_sound_speed_of_a_polycrystal_in_km/s": 1.99, "Debye_mean_of_the_sound_speeds_in_km/s": 2.2, "highest_sound_speed_in_any_direction_in_km/s": 3.88, "lowest_sound_speed_in_any_direction_in_km/s": 1.61, "acoustic_impedance_of_a_polycrystal_in_MRayl": 20.7, "Debye_temperature_from_the_elastic_constants_in_K": 201, "least_lattice_thermal_conductivity_at_300_K_by_Cahill's_model_in_W/(m_K)": 0.39, "lattice_thermal_conductivity_at_300_K_by_Slack's_formula_in_W/(m_K)": 7.1}, "structure": {"cell": {"a": 6.522}, "sites": [["In", "4a", 0, 0, 0], ["Sb", "4c", 0.25, 0.25, 0.25]], "relaxed_in": "r²SCAN+rVV10", "starting_structure": "a measured one from the Crystallography Open Database"}, "notes_on_the_results": {"notes": ["Sound, from the elastic constants by the DFT code's r²SCAN+rVV10: in a polycrystal 3.65 km/s lengthwise and 1.99 in shear, from a bulk modulus of 45.7 GPa, a shear modulus of 22.5 GPa and a density of 5.67 g/cm³. Its acoustic impedance is 20.7 MRayl.", "The three waves' speeds in km/s are 3.40, 2.29 and 2.29 along a. Over all directions they range from 1.61 to 3.88.", "Debye temperature: 201 K, from a mean speed of 2.20 km/s, which is over the single crystal's directions and weights the slowest waves most.", "Cahill's model gives 0.39 W/(m K) at 300 K for the conductivity that its lattice would have as a glass, which is roughly the least that it could have.", "Slack's formula gives 7.1 W/(m K) at 300 K, for 2 atoms in the primitive cell and a Grüneisen parameter of 1.71, which is only guessed from Poisson's ratio, 0.29. No scattering of phonons was calculated."]}, "run_times": {"this_calculation": ["r²SCAN+rVV10 relaxation in a fixed cell for the elastic constants, 2 runs (2 atoms, 18×18×18 k-mesh, 3 steps): 55 to 80 s each on 16 vCPUs (Intel Xeon)."]}}